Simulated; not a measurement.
{"formula": "Sr4Fe3IrO12", "space_group": "P4/m", "property": "Bader charges", "method": {"name": "r²SCAN+U (U = 2.5 eV on Fe), with Bader's analysis of the density", "program": "our DFT code", "known_error": "In our tests on over 100 crystals, our DFT code's and VASP's mean charges of an element differed by 0.01 e in the median, and by about 0.3 e at most, in perchlorates, where our DFT code's match a calculation with all the electrons."}, "notes": ["Sites are numbered by element in the order of the structure's list, and are given only where an element's atoms differ by 0.05 e or more.", "A Bader charge is not an oxidation state: in a salt it's usually smaller, and in an alloy it also counts how the atoms share the space.", "Our own script averages the atoms' charges, and gives any maximum of the density on a bond between two like atoms of a non-metal or metalloid to those atoms.", "The values leave out spin–orbit coupling.", "The remaining notes are on the crystal's structure and ground state.", "The magnetic orders were compared without spin–orbit coupling, which is strong on Ir, and can change which is lowest.", "r²SCAN+U can choose the wrong magnetic order, or give one to a crystal that really has none."], "caution": "The crystal's structure or ground state is in some doubt; see the notes after the results.", "values": {"mean_charges_e": {"Sr": 1.63, "Fe": 1.94, "Ir": 2.27, "O": -1.22}, "charges_of_unlike_sites_e": {"O1": -1.33, "O2": -1.17, "O3": -1.26, "O4": -1.15}, "mean_basin_volumes_Å3": {"Sr": 15.4, "Fe": 7.1, "Ir": 10.3, "O": 12.2}}, "structure": {"cell": {"a": 5.465, "c": 8.012}, "sites": [["Sr", "4i", 0, 0.5, 0.2353], ["Fe", "1a", 0, 0, 0], ["Fe", "1b", 0, 0, 0.5], ["Fe", "1c", 0.5, 0.5, 0], ["Ir", "1d", 0.5, 0.5, 0.5], ["O", "2g", 0, 0, 0.2491], ["O", "2h", 0.5, 0.5, 0.2609], ["O", "4j", 0.2504, 0.2654, 0], ["O", "4k", 0.2029, 0.69, 0.5]], "relaxed_in": "r²SCAN+U (U = 2.5 eV on Fe)", "starting_structure": "a guess, made by putting other elements into another crystal's structure, and relaxing or resizing it with learned potentials"}, "ground_state": {"method": "r²SCAN+U", "program": "our DFT code", "energy_above_hull_meV_per_atom": 0, "magnetic_order": "ferrimagnetic"}, "notes_on_the_results": {"notes": ["The remaining notes are on the crystal's structure and ground state.", "The crystal has moments on Ir, which has no U, and in our tests on such compounds the gap in r²SCAN+U was typically a third of HSE06's."]}, "run_times": {"this_property": ["Our DFT code, r²SCAN+U single point with Bader charges (20 atoms, 192 k-points, spin-polarised): 40 s on 16 vCPUs (AMD EPYC)."]}}